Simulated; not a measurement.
{"series": "Decomposition of Al(acac)(L)2 in the gas", "what_changes": "the ligand L", "about": "These values are gathered from the members' own records, and the series may have further members that aren't given here. A pair of members is compared in the methods that have both. The methods disagree on it if two put it in opposite orders, each by more than any stated margin, and it's otherwise too close to tell if one is within that margin. Signs are counted likewise. A percentage is null where the mean size is within the margin. Agreement between methods doesn't show that they're right.", "quantities": [{"quantity": "log10 of the forward rate per second of the first step of decomposition, or of a ceiling on it, at 300 °C", "methods_and_checks": ["Single points in Gaussian bases in the DFT code, on PBE0-D3(BJ) structures, for the single steps that a search with the learned potential OrbMol-v2 found likeliest. Saddles have transition-state theory's rates, and bonds that break without one a ceiling, from rejoining at every collision. The rates are for 10 Pa of the vapour in 100 Pa of N2, and are forward ones alone, so less is lost where the products rejoin. Surfaces, chains and routes of several steps aren't counted, and can be far faster. Against 5 measured rates of silanes' and aluminium alkyls' eliminations at high pressure, the rates were off by a mean factor of 18.1 in ωB97M-V, 19.8 in PBE0-D3(BJ) and 86.0 in r²SCAN-D4. As free-energy barriers, in ωB97M-V, 8 differences between them of over 0.2 eV (0.68 on average) were 29% off, and 100% had the right sign. So ωB97M-V missed our pass mark (tenfold, with differences under 50% off and 85% right in sign). No transition metal's rate was checked, nor the slowing at low pressure."], "members": [{"member": "Al(C2H5)2(acac)", "note": "In ωB97M-V at 300 °C the fastest is Al(C2H5)2(acac) → AlH(C2H5)(acac) + C2H4, which has the rate of its saddle. It's for single molecules, with no oligomer counted.", "ωB97M-V": -7.4, "PBE0-D3(BJ)": -6.4, "r²SCAN-D4": -5.4, "ωB97M(2)": -7.8, "CCSD(T)": -7.1}, {"member": "Al(CH3CH(CH2)CH3)2(acac)", "note": "In ωB97M-V at 300 °C the fastest is Al(CH3CH(CH2)CH3)2(acac) → AlH(CH3CH(CH2)CH3)(acac) + CH3C(CH2)CH3, which has the rate of its saddle. It's for single molecules, with no oligomer counted.", "ωB97M-V": -5.2, "PBE0-D3(BJ)": -4.4, "r²SCAN-D4": -3.5, "ωB97M(2)": -5.4, "CCSD(T)": -5.5}, {"member": "Al(N(CH3)2)2(acac)", "note": "In ωB97M-V at 300 °C the fastest is Al(N(CH3)2)2(acac) → Al(CH3C(O)CHC(CH2)O)(N(CH3)2) + HN(CH3)2, which has the rate of its saddle. It's for single molecules, with no oligomer counted.", "ωB97M-V": 0.4, "PBE0-D3(BJ)": 1.4, "r²SCAN-D4": 1.3, "ωB97M(2)": 0.5, "CCSD(T)": 0.8}, {"member": "Al(acac)(CH3)2", "note": "In ωB97M-V at 300 °C the fastest is Al(acac)(CH3)2 → Al(CH3C(O)CHC(CH2)O)(CH3) + CH4, which has the rate of its saddle. It's for single molecules, with no oligomer counted.", "ωB97M-V": -8.2, "PBE0-D3(BJ)": -7.1, "r²SCAN-D4": -6.7, "ωB97M(2)": -8.6, "CCSD(T)": -8.1}, {"member": "Al(acac)Cl2", "note": "In ωB97M-V at 300 °C the fastest is Al(acac)Cl2 → Al(CH3)Cl2 + CH3C(O)CHCO, which has only a ceiling. It's for single molecules, with no oligomer counted. Its own record has doubts.", "ωB97M-V": -12.3, "PBE0-D3(BJ)": -11.8, "r²SCAN-D4": -11.3, "ωB97M(2)": -12.3, "CCSD(T)": -12.7}, {"member": "Al(acac)I2", "note": "In ωB97M-V at 300 °C the fastest is Al(acac)I2 → Al(CH3)I2 + CH3C(O)CHCO, which has only a ceiling. It's for single molecules, with no oligomer counted. Its own record has doubts.", "ωB97M-V": -12.4, "PBE0-D3(BJ)": -11.7, "r²SCAN-D4": -10.8, "ωB97M(2)": -12.4, "CCSD(T)": -12.6}, {"member": "AlH2(acac)", "note": "In ωB97M-V at 300 °C the fastest is AlH2(acac) → AlH(CH3C(O)CHC(CH2)O) + H2, which has the rate of its saddle. It's for single molecules, with no oligomer counted.", "ωB97M-V": -5.6, "PBE0-D3(BJ)": -4.5, "r²SCAN-D4": -4.0, "ωB97M(2)": -5.8, "CCSD(T)": -5.3}], "agreement": {"margin": 0.5, "all methods": {"on_each_member's_sign": {"agree": 6, "disagree": 0, "too_close_to_tell": 1}, "on_each_pair's_order": {"agree": 19, "disagree": 0, "too_close_to_tell": 2}}, "PBE0-D3(BJ) against ωB97M-V": {"on_each_member's_sign": {"agree": 6, "disagree": 0, "too_close_to_tell": 1}, "on_each_pair's_order": {"agree": 19, "disagree": 0, "too_close_to_tell": 2}, "mean_difference": 0.886, "mean_absolute_difference_as_percent_of_the_mean_size": 12.0, "mean_absolute_difference_in_changes_between_members_as_percent_of_their_mean_size": 5.1}, "r²SCAN-D4 against ωB97M-V": {"on_each_member's_sign": {"agree": 6, "disagree": 0, "too_close_to_tell": 1}, "on_each_pair's_order": {"agree": 19, "disagree": 0, "too_close_to_tell": 2}, "mean_difference": 1.47, "mean_absolute_difference_as_percent_of_the_mean_size": 20.0, "mean_absolute_difference_in_changes_between_members_as_percent_of_their_mean_size": 8.7}, "ωB97M(2) against ωB97M-V": {"on_each_member's_sign": {"agree": 6, "disagree": 0, "too_close_to_tell": 1}, "on_each_pair's_order": {"agree": 19, "disagree": 0, "too_close_to_tell": 2}, "mean_difference": -0.157, "mean_absolute_difference_as_percent_of_the_mean_size": 2.5, "mean_absolute_difference_in_changes_between_members_as_percent_of_their_mean_size": 4.5}, "CCSD(T) against ωB97M-V": {"on_each_member's_sign": {"agree": 6, "disagree": 0, "too_close_to_tell": 1}, "on_each_pair's_order": {"agree": 19, "disagree": 0, "too_close_to_tell": 2}, "mean_difference": 0.0286, "mean_absolute_difference_as_percent_of_the_mean_size": 3.9, "mean_absolute_difference_in_changes_between_members_as_percent_of_their_mean_size": 7.4}}}]}